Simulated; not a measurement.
{"formula": "MnInGaO4", "space_group": "Imma", "property": "lattice thermal conductivity", "of": {"temperature_K": 600}, "method": {"name": "the phonons' Boltzmann equation with three-phonon, four-phonon and isotope scattering but none by spins, and wave-like tunnelling between branches, on forces from r²SCAN+U", "program": "The DFT code, phono3py 4.13 and FourPhonon 1.3, with our own scripts for the force constants", "known_error": "In our test of r²SCAN near 300 K on 44 crystals that are bonded in three dimensions, it lay typically 13% above single crystals' measured values and 50% above polycrystals', and one in ten was off by a factor of 2. None of those was a metal or a magnet, or held hydrogen."}, "notes": ["The crystal is taken as perfectly ordered, and any mixing of its elements on one kind of site, as in a solid solution, would usually lower the conductivity, and greatly if their masses differ widely.", "The conductivity is a mean over directions, for the perfect lattice as it is at 0 K, whether or not that survives to this temperature.", "The forces are those of the antiferromagnetic state that was calculated, at 0 K. Heat that the spins carry is left out, and so is their scattering of phonons. That scattering would lower the lattice's part, above all where the spins are disordered. In our test at 300 K, MnF₂, MnO and MnTe, and NiO and Fe₂O₃ with a U, came out at 0.7 to 1.4 times their measured conductivities, but Cr₂O₃ at 3.4 times.", "The strongest bonds set the cubic forces' share, which says little of a loosely held atom.", "The carriers' medians are weighted by the heat that each mode carries, and that of the free path needn't be the product of the other two. These medians follow whichever modes still carry the heat, so more scattering can raise them.", "Branches are counted from the lowest at each wavevector.", "The phonons' mesh has 630 wavevectors, and a listed mode's share of the heat is that of all its equivalent wavevectors together. The modes nearest Γ also stand for the longer waves that the mesh misses, so their shares, and those of the lowest frequencies, depend on the mesh.", "Tunnelling between branches is in the conductivity, and is left out of the shares of the heat and of the medians.", "The heat capacity and the diffusivity too are the vibrations' alone.", "Wavevectors q are in the reciprocal axes of the conventional cell.", "The remaining notes are on the crystal's structure and ground state.", "In our tests on oxides of divalent Mn or Ni, the gap in r²SCAN with a U was mostly too narrow, by up to 1.8 eV.", "r²SCAN+U can choose the wrong magnetic order, or give one to a crystal that really has none."], "caution": "Some of these results are doubtful; see the notes after them.", "values": {"conductivity_W_per_m_K": 8.6, "conductivity_by_axis_W_per_m_K": {"a": 8.4, "b": 9.0, "c": 8.3}, "isotopically_pure_conductivity_W_per_m_K": 8.6, "conductivity_in_100_nm_grains_W_per_m_K": 4.9, "conductivity_by_axis_within_one_100_nm_grain_W_per_m_K": {"a": 4.7, "b": 5.4, "c": 4.7}, "frequency_below_which_heat_is_carried_in_100_nm_grains_cm-1": {"50%": 82, "90%": 234}, "percent_of_heat_by_the_lowest_three_branches_in_100_nm_grains": 65, "lattice_thermal_diffusivity_mm2_per_s": 2.6, "isochoric_heat_capacity_MJ_per_m3_K": 3.29, "heat_carriers": {"median_free_path_nm": 68, "median_speed_km_per_s": 3.3, "median_lifetime_ps": 17, "percent_of_heat_capacity_that_carries_half_the_heat": 0.39}, "frequency_below_which_heat_is_carried_cm-1": {"50%": 63, "90%": 155}, "percent_of_heat_by_frequency_cm-1": {"0 to 25": 5, "25 to 50": 34, "50 to 75": 24, "75 to 100": 15, "100 to 125": 8, "125 to 150": 4, "150 to 175": 3, "175 to 200": 1, "200 to 225": 1, "225 to 250": 1, "over 250": 5}, "percent_of_heat_by_branch": {"1": 22, "2": 36, "3": 21, "4": 2, "5": 2, "6": 5, "7 to 42": 12}, "modes_that_carry_the_most_heat": [{"branch": 3, "at": "q = (1/9, 0, 0)", "equivalent_wavevectors": 2, "frequency_cm-1": 40, "speed_km_per_s": 6.4, "lifetime_ps": 73, "percent_of_heat": 4.4}, {"branch": 2, "at": "q = (0, 1/7, 0)", "equivalent_wavevectors": 2, "frequency_cm-1": 28, "speed_km_per_s": 3.6, "lifetime_ps": 130, "percent_of_heat": 3.4}, {"branch": 2, "at": "q = (1/9, 1/7, 0)", "equivalent_wavevectors": 4, "frequency_cm-1": 35, "speed_km_per_s": 3.5, "lifetime_ps": 83, "percent_of_heat": 3.1}, {"branch": 2, "at": "q = (1/9, 1/7, 1/5)", "equivalent_wavevectors": 8, "frequency_cm-1": 44, "speed_km_per_s": 3.4, "lifetime_ps": 46, "percent_of_heat": 3.1}, {"branch": 2, "at": "q = (0, 0, 1/5)", "equivalent_wavevectors": 2, "frequency_cm-1": 28, "speed_km_per_s": 3.6, "lifetime_ps": 120, "percent_of_heat": 3.1}, {"branch": 1, "at": "q = (0, 0, 1/5)", "equivalent_wavevectors": 2, "frequency_cm-1": 26, "speed_km_per_s": 3.4, "lifetime_ps": 140, "percent_of_heat": 3.0}, {"branch": 2, "at": "q = (1/9, 0, 0)", "equivalent_wavevectors": 2, "frequency_cm-1": 21, "speed_km_per_s": 3.5, "lifetime_ps": 180, "percent_of_heat": 3.0}, {"branch": 3, "at": "q = (1/9, 0, 1/5)", "equivalent_wavevectors": 4, "frequency_cm-1": 64, "speed_km_per_s": 6.3, "lifetime_ps": 22, "percent_of_heat": 2.8}], "heat_capacity_weighted_anharmonic_linewidth_percent_of_frequency": 3.6, "cubic_forces_at_classical_thermal_displacements_percent_of_harmonic": 26, "four_phonon_percent_of_heat_carrying_phonons_scattering": 9, "tunnelling_percent_of_conductivity": 6}, "structure": {"cell": {"a": 6.041, "b": 6.292, "c": 8.705}, "sites": [["Mn", "4c", 0.25, 0.25, 0.25], ["In", "4a", 0, 0, 0], ["Ga", "4e", 0, 0.25, 0.633], ["O", "8h", 0, -0.001, 0.2484], ["O", "8i", 0.2494, 0.25, 0.9986]], "relaxed_in": "r²SCAN+U (U = 1.7 eV on Mn)", "starting_structure": "a calculated one from the Alexandria database"}, "ground_state": {"method": "r²SCAN+U", "program": "dft", "energy_above_hull_meV_per_atom": 52, "magnetic_order": "antiferromagnetic"}, "notes_on_the_results": {"notes": ["The force constants were fitted to the forces in 50 randomly displaced supercells, without the long-range forces of Born charges, which couldn't be calculated.", "The conductivity would be 10% higher without four-phonon scattering, and unchanged in the relaxation-time approximation.", "Our own correction for the longest sound waves, which phono3py's mesh samples poorly, gives 16% of the conductivity.", "The grains' walls are taken to scatter every phonon. The conductivity in grains includes 0.53 W/(m K) of tunnelling, which was calculated again with the walls' scattering added to the modes' widths. The values by axis within one grain include tunnelling.", "Tunnelling isn't calculated again for the mean values without four-phonon scattering and with one isotope of each element, but is held at 0.52 W/(m K).", "By the fitted force constants, the lowest optical mode at Γ is 92 cm⁻¹, with 71% of its kinetic energy on In and 21% on Mn; and the lowest mode of the waves that double the cell, at q = (1/2, 0, 1/2), is 85 cm⁻¹, with 79% of its kinetic energy on In. A mode can be low because its atoms are heavy, so these shares needn't show which atom is held most loosely.", "A separate calculation of its harmonic spectrum, by frozen waves, found no imaginary mode at its own wavevectors."]}, "run_times": {"this_property": ["Drawing of randomly displaced supercells: 2 s on 4 vCPUs (AMD EPYC).", "r²SCAN+U single point, 54 runs (spin-polarised): from 26 s (84 atoms, 2×2×2 k-mesh) to 3.3 min (140 atoms, 12 k-points) on 16 vCPUs (Intel Xeon), summing to 69 min.", "PBEsol+U single point, 2 runs (28 atoms, 36 k-points, spin-polarised): 22 to 23 s each on 4 vCPUs (Intel Xeon).", "PBEsol+U single point, 2 runs (28 atoms, spin-polarised): 9 s (120 k-points) and 25 s (192 k-points) on 16 vCPUs (Intel Xeon).", "PBEsol+U search for the lowest filling of the orbitals (28 atoms, 8 k-points, spin-polarised, light settings): 21 s on 4 vCPUs (Intel Xeon).", "PBEsol+U relaxation (28 atoms, 72 k-points, spin-polarised, 5 steps): 14 s on 16 vCPUs (Intel Xeon).", "PBEsol+U single point with band energies, 2 runs (28 atoms, 120 k-points, spin-polarised): 9 s (bands at 4 k-points) and 43 s (bands at 102 k-points) on 16 vCPUs (Intel Xeon).", "phono3py and FourPhonon, phonon Boltzmann transport with three-phonon scattering and randomly sampled four-phonon processes, after a fit of force constants to given forces (14 atoms, 630 three-phonon q-points): 3.5 min on 16 vCPUs (Intel Xeon).", "Together these used 20 vCPU-hours."]}}